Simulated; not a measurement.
{"formula": "Pt5Ge", "space_group": "C2/m", "property": "optical response and colour of a metal", "method": {"name": "r²SCAN", "program": "dft", "known_error": "In our tests on 21 metals, its reflectance near 633 nm missed the measured one by 4 percentage points in the median, but by 19 to 28 in copper, TiN and AuAl₂, and in an earlier test by 38 in VN."}, "notes": ["The spectrum is that of independent particles, without local fields or spin–orbit coupling. The free electrons' damping isn't calculated, but taken as 0.1 eV. The transitions between bands are smeared by 0.1 eV, and their lifetimes, which would smooth peaks and dips, are left out.", "A reflectance is a flat surface's at normal incidence, and the colour is that of its mirror reflection in daylight. They and ε are means over polarisations. The film is free-standing and has that mean ε, and the sunlight is AM1.5G. The sphere is far smaller than the wavelength, and a value for a range is a mean over photon energy.", "The lowest plasmon is taken as the first energy at which ε₁ rises through zero with an ε₂ under 2, or under 5 if that zero is sharp. The strongest peak of energy loss can lie far higher. Over 8 eV ε₁ often grazes zero, so the plasmon can be many eV wide, and another zero could have counted. Its energy hasn't been tested against measurement."], "caution": "The crystal's structure or ground state is in some doubt; see the notes after the results.", "structure": {"cell": {"a": 8.567, "b": 3.906, "c": 5.602, "beta": 100.91}, "sites": [["Pt", "2a", 0, 0, 0], ["Pt", "4i", 0.3246, 0, 0.1565], ["Pt", "4i", 0.3503, 0, 0.6522], ["Ge", "2c", 0, 0, 0.5]], "relaxed_in": "r²SCAN", "starting_structure": "a guess, made by putting other elements into a known structure and scaling its cell"}, "values": {"unscreened_plasma_energy_of_free_electrons_eV": 4.13, "least_unscreened_plasma_energy_over_polarisations_eV": 3.81, "polarisation_of_plasmon_and_onset": "in the direction in which the crystal conducts best", "lowest_plasmon_eV": 23.67, "interband_onset_eV": null, "reflectance_percent": {"450 nm": 58, "550 nm": 62, "633 nm": 66, "650 nm": 66}, "permittivity_at_633_nm": {"ε1": -10, "ε2": 26}, "interband_ε2": {"0.5 eV": 99, "0.75 eV": 74, "1 eV": 61, "1.25 eV": 51, "1.5 eV": 41, "2 eV": 25, "3 eV": 14, "5 eV": 7.7}, "plasmonic_quality_−ε1/ε2_at_633_nm": 0.39, "colour_CIELAB": {"L*": 83, "a*": 1, "b*": 4, "C*": 4}, "sunlight_absorbed_by_an_opaque_piece_percent": 33, "daylight_through_a_10_nm_film_percent": 19, "width_of_hyperbolic_range_eV": 0.0, "absorption_of_a_small_sphere_in_water_um2_per_um3": {"400 to 700 nm": 14, "700 to 1350 nm": 3.2}, "mean_interband_ε2_from_800_to_2500_nm": 63}, "ground_state": {"method": "r²SCAN", "program": "dft", "energy_above_hull_meV_per_atom": 102, "magnetic_order": "none"}, "notes_on_the_results": {"notes": ["The DFT code found the electrons' ground state again for the spectrum, with its own PAW datasets, at the structure that an earlier build had relaxed. The spectrum's ε₁ includes, at each photon energy, the part from the empty bands above those that are summed, and from the atoms' cores where their datasets allow that.", "The free electrons' plasma energy is 4.13 eV (4.3 at 4° from c, 4.2 along b and 3.8 nearly perpendicular to the bc plane). The plasmon is given for light polarised in the direction in which the crystal conducts best. That polarisation's ε₁ first rises through zero at 5.71 eV, but with an ε₂ of 6.8 that is too damped to count as a plasmon. The lowest zero that is sharp, or has little loss, is the plasmon at 23.67 eV.", "For light polarised in the direction in which the crystal conducts best, the ε₂ of the transitions between bands is already over 1 at 0.3 eV, the lowest energy that is looked at, so no onset is given. A clear window, in which it stays under 1 just above the plasmon, is looked for only where the plasmon lies under 5 eV.", "At 633 nm, depending on the polarisation, the reflectance runs from 61 to 70%, a contrast of 9 points.", "The absorption of a small sphere of it in water has no strong, clear peak between 0.5 and 5 eV, but rises to 62 μm² per μm³ by 5 eV. The sphere's plasmon needs ε₁ near −3.5 and a small ε₂.", "From 6.77 eV to 7.29 eV, ε₁ is negative for one polarisation and positive for another, and that is the widest of several such stretches. But to count as hyperbolic it has to be larger in size than ε₂ in both, and no such range is 0.05 eV wide. Within that stretch it comes nearest at 6.93 eV, where ε is −0.52 + 7.4i at 21° from c and 0.48 + 6.8i at 32° from a.", "The remaining notes are on the crystal's structure and ground state.", "Started from a learned potential's guess instead, DFT relaxes the crystal into another form, with space group C2/m and 15.36 Å³ per atom, which is 23 meV per atom lower.", "Another structure of this formula, one built by analogy with a form of Pd₅Ge, in space group C2/m too but with its atoms arranged differently, lies 86 meV per atom below the crystal."]}, "run_times": {"this_property": ["r²SCAN single point with independent-particle optics (6 atoms, 756 k-points, 56 empty bands, k·p interpolation between 378 of the k-points): 31 s on 16 vCPUs (Intel Xeon)."]}}